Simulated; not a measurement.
{"formula": "Hg5SeS4", "space_group": "P3m1", "property": "Seebeck coefficient against doping and temperature", "of": {"carriers": "electrons"}, "method": {"name": "Boltzmann equation at a constant relaxation time, on r²SCAN's bands with spin–orbit coupling and without rVV10", "program": "The DFT code and BoltzTraP2 26.3.1", "known_error": "In our tests on six undoped semimetals at 300 K, it had the wrong sign in four, and missed the measured coefficients by 9 to 177 μV/K. In later tests with the DFT code on ScAs and WSi₂, whose bands overlap by over 1 eV, it had the right signs, and missed their small coefficients by up to 7 μV/K. In our tests on 18 doped crystals with gaps under 1 eV in r²SCAN, it missed 76 measured coefficients by 24 μV/K in the median, and nine in ten by under 100. Our checks add no k-points between the lines that a note describes, so a value can occasionally be off by several times what they show, above all where many bands cross near an edge, as in a supercell."}, "notes": ["The undoped values hang on the gap, and the coefficient above all on the assumption that electrons and holes have the same relaxation time.", "Each mass is that of one parabolic band with as many electrons and the same conductivity or Seebeck coefficient. Those are of the electrons alone, and count the undoped crystal's own among them.", "The values without an axis are for grains of all orientations side by side.", "While one sign of carrier conducts, the coefficient depends on how the relaxation time changes with energy, and not on its length. The second set of values has scattering in proportion to the density of states, which in doped crystals missed measurements by more, nearly always falling short, and sometimes had the wrong sign.", "Doping only moves the Fermi level in the static crystal's bands, which is crude at 10²¹ per cm³. Phonon drag and polarons are left out, and whether the crystal can be so doped or so heated isn't calculated."], "caution": "Some of these results are doubtful; see the notes after them.", "structure": {"cell": {"a": 4.202, "c": 34.362}, "sites": [["Hg", "1a", 0, 0, 0], ["Hg", "1a", 0, 0, 0.1965], ["Hg", "1a", 0, 0, 0.3931], ["Hg", "1a", 0, 0, 0.5981], ["Hg", "1a", 0, 0, 0.8033], ["Hg", "1b", "1/3", "2/3", 0.0983], ["Hg", "1b", "1/3", "2/3", 0.2948], ["Hg", "1b", "1/3", "2/3", 0.491], ["Hg", "1b", "1/3", "2/3", 0.696], ["Hg", "1b", "1/3", "2/3", 0.9017], ["Se", "1a", 0, 0, 0.5206], ["Se", "1a", 0, 0, 0.7257], ["S", "1a", 0, 0, 0.1219], ["S", "1a", 0, 0, 0.3185], ["S", "1a", 0, 0, 0.9253], ["S", "1b", "1/3", "2/3", 0.0236], ["S", "1b", "1/3", "2/3", 0.2202], ["S", "1b", "1/3", "2/3", 0.4169], ["S", "1b", "1/3", "2/3", 0.622], ["S", "1b", "1/3", "2/3", 0.827]], "relaxed_in": "r²SCAN+rVV10", "starting_structure": "a calculated one from the Alexandria database"}, "values": {"net_doping_per_cm3": [1e+18, 1e+19, 1e+20, 1e+21], "seebeck_coefficient_microvolt_per_K": {"300 K": [-110, -92, -21, null], "600 K": [-91, -96, -42, null], "900 K": [-82, -88, -63, null]}, "seebeck_coefficient_with_scattering_by_density_of_states_microvolt_per_K": {"300 K": [-136, -81, -1, null], "600 K": [-109, -86, -5, null], "900 K": [-90, -79, -12, null]}, "seebeck_coefficient_by_axis_microvolt_per_K": {"a": {"300 K": [-110, -92, -21, null], "600 K": [-79, -90, -42, null], "900 K": [-66, -76, -62, null]}, "c": {"300 K": [-112, -92, -23, null], "600 K": [-125, -112, -44, null], "900 K": [-129, -122, -65, null]}}, "conductivity_over_relaxation_time_1e18_per_ohm_m_s": {"300 K": [0.87, 1.9, 12, null], "600 K": [2.2, 2.8, 12, null], "900 K": [3.7, 4.1, 11, null]}, "conductivity_over_relaxation_time_by_axis_1e18_per_ohm_m_s": {"a": {"300 K": [0.94, 2.1, 13, null], "600 K": [2.5, 3.1, 12, null], "900 K": [4.1, 4.6, 12, null]}, "c": {"300 K": [0.74, 1.6, 10, null], "600 K": [1.8, 2.3, 10, null], "900 K": [2.9, 3.3, 9.9, null]}}, "undoped_seebeck_coefficient_microvolt_per_K": {"300 K": -104, "600 K": -90, "900 K": -81}, "undoped_seebeck_coefficient_with_scattering_by_density_of_states_microvolt_per_K": {"300 K": -140, "600 K": -111, "900 K": -91}, "undoped_seebeck_coefficient_by_axis_microvolt_per_K": {"a": {"300 K": -103, "600 K": -77, "900 K": -64}, "c": {"300 K": -108, "600 K": -126, "900 K": -129}}, "undoped_conductivity_over_relaxation_time_1e18_per_ohm_m_s": {"300 K": 0.81, "600 K": 2.2, "900 K": 3.7}, "undoped_conductivity_over_relaxation_time_by_axis_1e18_per_ohm_m_s": {"a": {"300 K": 0.88, "600 K": 2.4, "900 K": 4.1}, "c": {"300 K": 0.69, "600 K": 1.7, "900 K": 2.8}}, "undoped_carriers_of_each_sign_per_cm3": {"300 K": 3.9e+18, "600 K": 1.1e+19, "900 K": 2.1e+19}, "fermi_level_above_the_conduction_band_bottom_eV": {"300 K": [0.01, 0.06, 0.4, null], "600 K": [0.05, 0.08, 0.39, null], "900 K": [0.09, 0.12, 0.38, null]}, "conductivity_mass_in_electron_masses": {"300 K": [0.17, 0.16, 0.24, null], "600 K": [0.17, 0.17, 0.24, null], "900 K": [0.18, 0.19, 0.25, null]}, "seebeck_mass_in_electron_masses": {"300 K": [0.21, 0.17, 0.15, null], "600 K": [0.15, 0.15, 0.15, null], "900 K": [0.14, 0.14, 0.16, null]}, "highest_power_factor_over_relaxation_time_1e10_W_per_m_K2_s": {"300 K": 1.7, "600 K": 2.9, "900 K": 4.8}, "doping_at_that_power_factor_per_cm3": {"300 K": 7e+18, "600 K": 2e+19, "900 K": 6e+19}, "seebeck_coefficient_at_that_power_factor_microvolt_per_K": {"300 K": -105, "600 K": -86, "900 K": -79}, "gap_of_these_bands_eV": 0.0}, "ground_state": {"method": "r²SCAN+rVV10", "program": "dft", "energy_above_hull_meV_per_atom": 45, "magnetic_order": "none"}, "notes_on_the_results": {"notes": ["The undoped crystal's own electrons and holes change the coefficient by 10 μV/K or more up to 10¹⁹ per cm³ at 300 K, up to 10¹⁹ at 600 K and up to 10¹⁹ at 900 K, and the second set's often at heavier doping and lower temperature too. Those values hang on the gap, and on giving electrons and holes the same relaxation time. r²SCAN can close a real gap.", "The bands have next to no gap or overlap, against a gap or overlap of under 0.05 eV without spin–orbit coupling. A narrow gap or an overlap can change much with the method, and these results with it.", "The sums count the calculated bands' states within 1.2 eV of the band edges, with BoltzTraP2's limit on the Fermi function's argument (fd._FD_XMAX) set to 60. For the second set, our script finds the mean squared velocity at each energy in bins of 0.005 meV, on up to eight randomly shifted k-meshes.", "BoltzTraP2 interpolated the bands from 336 k-points that symmetry leaves distinct, and misses further points near the edges by about 1 meV. The crystal's lattice planes lie up to 34.4 Å apart, so each k-point near a band edge was put on a line of 16 across the zone, at right angles to those planes. As a check, the sums were repeated with lines of half as many, and with a Fourier series that is smoother from one line to the next, and on a coarser mesh of the interpolated bands, each time with other random shifts. That changes the given tables of Seebeck coefficients and conductivities by 3% or less, with a coefficient's size taken as at least 86 μV/K and at most 500.", "If the real crystal has a gap, even HSE06 may leave it too narrow or closed, since the structure was relaxed without one, which can move the bonds that set it.", "A null Seebeck coefficient at one doping is where the Fermi level would lie over 0.5 eV beyond the gap, which wasn't calculated.", "The highest power factor is sought among the dopings of 10¹⁷ to 10²¹ per cm³ that give the coefficient the carriers' own sign, and leave the Fermi level within 0.5 eV of the gap. At 600 and 900 K its coefficient is under 100 μV/K in size, so the carriers' own conduction of heat would leave a poor thermoelectric.", "The remaining notes are on the crystal's structure and ground state.", "The ground state's bands, in r²SCAN+rVV10, touch or overlap only slightly, and that functional can close a real gap."]}, "run_times": {"this_property": ["r²SCAN single point, 2 runs (20 atoms): 18 s (36 k-points) and 2.7 min (225 k-points) on 4 vCPUs (Intel Xeon).", "r²SCAN single point with band energies, 2 runs (20 atoms, 144 k-points): 29 s (bands at 64 k-points) and 62 s (bands at 170 k-points) on 16 vCPUs (AMD EPYC).", "r²SCAN single point with band energies (20 atoms, 144 k-points, bands at 7 k-points): 35 s on 4 vCPUs (AMD EPYC 9R45).", "r²SCAN+SOC single point with band energies, 4 runs (20 atoms, 144 k-points): from 70 s (bands at 19 k-points) to 91 s (bands at 30 k-points) on 16 vCPUs (AMD EPYC), summing to 5.1 min.", "r²SCAN+SOC single point with band energies, 2 runs (20 atoms, 144 k-points): 4.0 min (bands at 139 k-points) and 4.3 min (bands at 138 k-points) on 16 vCPUs (Intel Xeon).", "BoltzTraP2, band interpolation and Boltzmann transport, 4 runs (20 atoms, 48 bands): from 70 s (176 irreducible k-points) to 3.4 min (336 irreducible k-points) on 4 vCPUs (AMD EPYC), summing to 11 min.", "Together these used 4.9 vCPU-hours."]}}